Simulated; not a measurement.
{"material": "VB on AlGaAs₂(001)", "family": "metallic compounds on III–V and II–VI semiconductors", "design": {"semiconductor": "AlGaAs2", "face": "(001)", "contact": "VB"}, "name": "VB on AlGaAs₂(001)", "semiconductor": "AlGaAs2", "semiconductor_face": "(001)", "contact": "VB", "contact_structure": "relaxed from COD 2107291", "contact_space_group": "Cmcm", "spin": "none, so any magnetic order is left out", "terminating_element": null, "segregated_element": null, "method": "Periodic cells of alternating semiconductor and contact, each with two interfaces and its own orientation of the contact, which takes the strain. The learned potential PET-MAD chose each cell's endings and arrangement. Our DFT code then relaxed all but the semiconductor's middle in r²SCAN (PAW, 480 eV). A barrier joins r²SCAN's Fermi level to the bulk's HSE06 band edges through the electrostatic potential in that middle, with spin–orbit coupling in the valence edge. It and the interface energy are means of the cell's two interfaces. The interface energy is against the bulk semiconductor and the strained contact, whose strain energy is the learned potential's, at the chemical potentials given, which are in the middle of any range that is left free, and against the pure element for any added atoms. That with no reservoir has each cell at the potentials that favour it least, of those that the two crystals allow with the difference between the two mixed elements held as given. A relaxation has settled once its forces are under 0.12 eV/Å and the next step promises under 0.03 eV, or once they are under 0.35 eV/Å and two steps have gained under 0.03 eV.", "check_against_measurements": {"summary": "This method failed its comparison with measurements on such contacts. Against 47 published barriers of cleanly laid contacts on III–V crystals, nearly all pure metals and two on an antimony-covered face, it was 0.30 eV off (root mean square), and 0.19 eV too low on average. The difference between two contacts on one crystal was 0.22 eV off, which is worse than the 0.17 eV of predicting none, though the difference between two semiconductors under one metal did beat that. These compounds, the ordered alloys and interface energies are unchecked. So these values are this method's, and aren't known to be a real contact's.", "properties": {}}, "notes": ["with one cell, the barrier is that of the arrangement found, and another search could give a different one", "arsenic's chemical potential is against its layers as r²SCAN relaxed them, which lie much further apart than in grey arsenic", "every interface is clean and at 0 K; the search lets the outer 3 to 4 Å of each crystal mix, which for a reactive metal can take up most or all of the contact, as that may be only 11 Å thick", "the search is short and can miss the lowest arrangement, and the barriers have no image lowering or band bending", "the k-mesh is shifted to leave out the zone's centre, so states at a band's very edge aren't sampled; a negative barrier means that the Fermi level lies in the band, and its size is rough", "VASP supplied the band edges' small steps from the k-mesh to the true extrema, and the spin–orbit shift", "the two mixed elements' chemical potentials differ as the energies of formation of AlAs and GaAs do, or as nearly as the contact allows", "AlGaAs₂ is an ordered crystal, which stands for the alloy with equal parts", "a parent compound's calculated gap is 0.2 to 0.4 eV too narrow, so this crystal's is probably narrower than the real alloy's"], "caution": "Some of these results are doubtful; see the notes after them.", "electron_barrier_eV": 0.94, "hole_barrier_eV": 0.8, "hse06_band_gap_eV": 1.74, "interface_energy_J_per_m2": 2.32, "interface_energy_with_no_reservoir_J_per_m2": 2.63, "values_are": "means over the cells", "cells_without_a_result": 0, "barrier_standard_error_eV": 0.14, "barrier_standard_error_is": "from the 0.14 eV by which such a contact's cells usually scatter", "chemical_potentials_against_the_elements_eV": {"Al": -0.79, "Ga": -0.45, "As": -0.45, "V": -0.92, "B": -0.92}, "cells": [{"contact_face": "(010)", "contact_strains_percent": [1.2, -1.3], "area_angstrom2": 80.6, "formula": "Al20As47B72Ga20V72", "electron_barrier_eV": 0.94, "hole_barrier_eV": 0.8, "interface_energy_J_per_m2": 2.32, "rough_electron_barriers_at_the_semiconductors_upper_and_lower_faces_from_the_field_in_its_middle_eV": [1.01, 0.86], "k_mesh": [4, 4, 1], "largest_force_eV_per_angstrom": 0.099, "relaxation_settled": true, "thickest_mixed_layer_angstrom": 0.0, "contact_atoms": 144, "contact_atoms_over_3.6_angstrom_from_the_semiconductors": 98, "structure_from_the_learned_potential": {"lattice_angstrom": [[4.015, 8.029, 0.0], [-8.029, 4.015, 0.0], [-1.913, -3.695, 40.747]], "species": ["V", "V", "V", "V", "V", "V", "V", "V", "V", "B", "B", "B", "B", "B", "B", "B", "B", "B", "B", "B", "B", "B", "B", "B", "B", "B", "B", "V", "V", "V", "V", "V", "V", "V", "V", "V", "As", "As", "As", "As", "As", "As", "Al", "Al", "Al", "Al", "Al", "As", "As", "As", "As", "As", "Ga", "Ga", "Ga", "Ga", "Ga", "As", "As", "As", "As", "As", "Al", "Al", "Al", "Al", "Al", "As", "As", "As", "As", "As", "Ga", "Ga", "Ga", "Ga", "Ga", "As", "As", "As", "As", "As", "Al", "Al", "Al", "Al", "Al", "As", "As", "As", "As", "As", "Ga", "Ga", "Ga", "Ga", "Ga", "As", "As", "As", "As", "As", "Al", "Al", "Al", "Al", "Al", "As", "As", "As", "As", "As", "Ga", "Ga", "Ga", "Ga", "Ga", "As", "As", "As", "As", "As", "As", "V", "V", "V", "V", "V", "V", "V", "V", "V", "B", "B", "B", "B", "B", "B", "B", "B", "B", "B", "B", "B", "B", "B", "B", "B", "B", "B", "V", "V", "V", "V", "V", "V", "V", "V", "V", "V", "V", "V", "V", "V", "V", "V", "V", "V", "B", "B", "B", "B", "B", "B", "B", "B", "B", "B", "B", "B", "B", "B", "B", "B", "B", "B", "V", "V", "V", "V", "V", "V", "V", "V", "V", "V", "V", "V", "V", "V", "V", "V", "V", "V", "B", "B", "B", "B", "B", "B", "B", "B", "B", "B", "B", "B", "B", "B", "B", "B", "B", "B", "V", "V", "V", "V", "V", "V", "V", "V", "V"], "cartesian_positions_angstrom": [[-0.403, 8.498, -15.542], [2.287, 7.153, -15.536], [-3.071, 3.152, -15.522], [-0.393, 1.82, -15.519], [-5.75, 4.491, -15.515], [-3.074, 9.826, -15.516], [0.941, 4.493, -15.502], [-4.409, 7.16, -15.498], [-1.733, 5.827, -15.497], [1.613, 9.174, -14.868], [-3.741, 11.836, -14.841], [-1.066, 10.499, -14.842], [0.272, 6.493, -14.831], [-5.079, 9.174, -14.808], [-3.748, 5.16, -14.8], [-6.423, 6.5, -14.798], [-1.059, 3.824, -14.796], [-2.395, 7.821, -14.789], [0.948, 7.833, -13.971], [-5.756, 7.84, -13.903], [-7.095, 5.161, -13.905], [-4.416, 3.798, -13.905], [-1.726, 9.174, -13.88], [-1.743, 2.466, -13.874], [-4.407, 10.496, -13.843], [-0.391, 5.188, -13.834], [-3.063, 6.48, -13.823], [2.929, 8.483, -13.222], [0.284, 9.792, -13.2], [-2.409, 11.167, -13.176], [-2.406, 4.452, -13.147], [1.619, 5.879, -13.124], [-3.735, 8.465, -13.116], [-5.108, 5.812, -13.104], [-1.001, 7.235, -13.094], [0.262, 3.19, -13.077], [-4.407, 3.704, -11.714], [-7.268, 4.984, -11.689], [-5.755, 8.01, -11.547], [1.172, 7.944, -11.5], [-2.315, 8.007, -11.134], [-1.243, 3.826, -11.072], [-1.924, 10.138, -10.089], [1.932, 6.044, -10.002], [-1.912, 5.917, -9.952], [-2.028, 1.874, -9.874], [-6.083, 6.18, -9.846], [-3.993, 10.149, -8.678], [-3.988, 5.954, -8.584], [-0.029, 10.049, -8.507], [0.022, 6.029, -8.467], [-0.03, 1.983, -8.405], [-3.997, 8.063, -7.226], [-0.009, 8.045, -7.071], [-4.027, 4.016, -7.075], [-4.001, 12.01, -7.055], [-0.005, 4.024, -7.036], [-6.016, 4.001, -5.649], [2.053, 4.019, -5.704], [2.007, 8.031, -5.661], [-2.023, 4.021, -5.653], [-2.04, 8.035, -5.701], [-2.007, 10.037, -4.256], [-6.022, 6.022, -4.256], [2.007, 6.022, -4.256], [-2.007, 2.007, -4.256], [-2.007, 6.022, -4.256], [0.0, 10.037, -2.844], [-4.015, 6.022, -2.844], [-4.015, 10.037, -2.844], [0.0, 2.007, -2.844], [0.0, 6.022, -2.844], [-4.015, 4.015, -1.422], [-4.015, 8.029, -1.422], [0.0, 0.0, -1.422], [0.0, 4.015, -1.422], [0.0, 8.029, -1.422], [-6.022, 4.015, 0.0], [2.007, 4.015, 0.0], [2.007, 8.029, 0.0], [-2.007, 4.015, 0.0], [-2.007, 8.029, 0.0], [-2.007, 10.037, 1.411], [-6.022, 6.022, 1.411], [2.007, 6.022, 1.411], [-2.007, 2.007, 1.411], [-2.007, 6.022, 1.411], [0.0, 10.037, 2.822], [-4.015, 6.022, 2.822], [-4.015, 10.037, 2.822], [0.0, 2.007, 2.822], [0.0, 6.022, 2.822], [-4.015, 4.015, 4.245], [-4.015, 8.029, 4.245], [0.0, 0.0, 4.245], [0.0, 4.015, 4.245], [0.0, 8.029, 4.245], [-6.045, 4.089, 5.641], [1.996, 4.036, 5.701], [2.008, 8.011, 5.711], [-1.982, 3.963, 5.643], [-1.997, 7.983, 5.69], [-2.059, 10.091, 6.957], [-1.893, 5.911, 7.081], [-1.957, 2.001, 7.107], [-6.104, 6.061, 7.125], [1.974, 6.018, 7.162], [-3.985, 6.0, 8.354], [-0.057, 10.062, 8.335], [-3.984, 10.086, 8.496], [0.042, 5.836, 8.683], [-0.041, 2.079, 8.696], [-0.794, 8.013, 9.417], [-3.257, 8.001, 9.529], [-4.196, 4.032, 9.72], [-7.936, 4.015, 9.98], [-0.0, 3.88, 10.534], [-5.898, 4.612, 11.494], [-2.762, 3.374, 11.665], [-4.421, 7.71, 11.713], [2.435, 7.38, 11.724], [-1.58, 6.133, 11.756], [-0.471, 8.884, 11.766], [-6.315, 6.777, 13.114], [-3.659, 5.477, 13.13], [-0.909, 4.114, 13.142], [-2.337, 1.423, 13.18], [-7.658, 4.106, 13.189], [-4.981, 2.831, 13.202], [0.377, 6.836, 13.208], [-2.333, 8.148, 13.252], [-4.977, 9.505, 13.261], [-0.289, 2.101, 13.861], [1.058, 4.801, 13.892], [-2.98, 10.162, 13.906], [-1.632, 6.135, 13.925], [-2.971, 3.463, 13.939], [-5.654, 4.81, 13.963], [-4.324, 7.482, 13.968], [2.38, 7.483, 13.979], [-0.305, 8.822, 13.98], [-2.304, 4.799, 14.834], [0.389, 3.448, 14.841], [-4.986, 6.142, 14.849], [-0.961, 0.794, 14.862], [-3.64, 2.131, 14.864], [-6.326, 3.468, 14.875], [-0.967, 7.475, 14.878], [1.702, 6.14, 14.887], [-3.653, 8.827, 14.899], [-1.626, 2.794, 15.542], [-0.298, 5.46, 15.548], [-2.978, 6.8, 15.557], [-4.308, 4.14, 15.558], [-6.991, 5.475, 15.558], [-5.66, 8.143, 15.565], [-1.64, 9.495, 15.572], [1.04, 8.154, 15.576], [-4.314, 10.832, 15.578], [-3.642, 2.13, 17.209], [-0.967, 0.792, 17.209], [-6.32, 3.469, 17.213], [-0.969, 7.479, 17.209], [1.707, 6.141, 17.212], [-3.646, 8.818, 17.214], [-2.304, 4.802, 17.2], [0.369, 3.464, 17.2], [-4.984, 6.141, 17.21], [1.039, 8.15, 17.891], [-4.315, 10.827, 17.894], [-1.637, 9.488, 17.892], [-0.3, 5.471, 17.883], [-5.653, 8.148, 17.889], [-2.976, 6.81, 17.886], [-1.637, 2.797, 17.882], [-6.99, 5.473, 17.888], [-4.313, 4.135, 17.886], [-2.306, 1.459, 18.891], [-7.66, 4.136, 18.894], [-4.982, 2.797, 18.892], [0.369, 6.811, 18.891], [-4.984, 9.488, 18.894], [-2.306, 8.149, 18.892], [-0.968, 4.134, 18.886], [-6.322, 6.811, 18.89], [-3.643, 5.472, 18.888], [2.377, 7.482, 19.573], [-2.976, 10.158, 19.573], [-0.299, 8.82, 19.572], [1.038, 4.804, 19.57], [-4.314, 7.48, 19.571], [-1.638, 6.142, 19.569], [-0.3, 2.128, 19.571], [-5.652, 4.804, 19.572], [-2.975, 3.466, 19.57], [-2.308, 1.46, 21.219], [-7.66, 4.136, 21.22], [-4.984, 2.797, 21.22], [0.37, 6.814, 21.218], [-4.983, 9.49, 21.22], [-2.307, 8.152, 21.219], [-0.969, 4.135, 21.215], [-6.321, 6.811, 21.218], [-3.646, 5.474, 21.217], [2.376, 7.482, 21.902], [-2.976, 10.158, 21.903], [-0.3, 8.82, 21.901], [1.04, 4.805, 21.894], [-4.315, 7.481, 21.896], [-1.64, 6.144, 21.893], [-0.3, 2.126, 21.897], [-5.654, 4.803, 21.9], [-2.979, 3.466, 21.897], [-0.969, 0.79, 22.905], [-6.322, 3.466, 22.907], [-3.647, 2.128, 22.905], [1.708, 6.144, 22.901], [-3.645, 8.82, 22.902], [-0.969, 7.483, 22.899], [0.37, 3.466, 22.895], [-4.984, 6.141, 22.9], [-2.308, 4.804, 22.892], [-4.314, 10.829, 23.587], [-1.638, 9.491, 23.59], [1.038, 8.155, 23.588], [-5.652, 8.15, 23.579], [-2.979, 6.812, 23.576], [-0.299, 5.475, 23.568], [-6.992, 5.47, 23.584], [-4.317, 4.134, 23.586], [-1.639, 2.796, 23.576]]}, "structure_relaxed_in_r2scan": {"lattice_angstrom": [[4.015, 8.029, 0.0], [-8.029, 4.015, 0.0], [-1.917, -3.692, 40.771]], "species": ["V", "V", "V", "V", "V", "V", "V", "V", "V", "B", "B", "B", "B", "B", "B", "B", "B", "B", "B", "B", "B", "B", "B", "B", "B", "B", "B", "V", "V", "V", "V", "V", "V", "V", "V", "V", "As", "As", "As", "As", "As", "As", "Al", "Al", "Al", "Al", "Al", "As", "As", "As", "As", "As", "Ga", "Ga", "Ga", "Ga", "Ga", "As", "As", "As", "As", "As", "Al", "Al", "Al", "Al", "Al", "As", "As", "As", "As", "As", "Ga", "Ga", "Ga", "Ga", "Ga", "As", "As", "As", "As", "As", "Al", "Al", "Al", "Al", "Al", "As", "As", "As", "As", "As", "Ga", "Ga", "Ga", "Ga", "Ga", "As", "As", "As", "As", "As", "Al", "Al", "Al", "Al", "Al", "As", "As", "As", "As", "As", "Ga", "Ga", "Ga", "Ga", "Ga", "As", "As", "As", "As", "As", "As", "V", "V", "V", "V", "V", "V", "V", "V", "V", "B", "B", "B", "B", "B", "B", "B", "B", "B", "B", "B", "B", "B", "B", "B", "B", "B", "B", "V", "V", "V", "V", "V", "V", "V", "V", "V", "V", "V", "V", "V", "V", "V", "V", "V", "V", "B", "B", "B", "B", "B", "B", "B", "B", "B", "B", "B", "B", "B", "B", "B", "B", "B", "B", "V", "V", "V", "V", "V", "V", "V", "V", "V", "V", "V", "V", "V", "V", "V", "V", "V", "V", "B", "B", "B", "B", "B", "B", "B", "B", "B", "B", "B", "B", "B", "B", "B", "B", "B", "B", "V", "V", "V", "V", "V", "V", "V", "V", "V"], "cartesian_positions_angstrom": [[-0.392, 8.495, -15.568], [2.295, 7.148, -15.559], [-3.064, 3.157, -15.55], [-0.388, 1.817, -15.539], [-5.744, 4.484, -15.542], [-3.067, 9.825, -15.537], [0.944, 4.492, -15.535], [-4.408, 7.16, -15.53], [-1.726, 5.821, -15.521], [1.617, 9.176, -14.885], [-3.734, 11.83, -14.856], [-1.058, 10.496, -14.864], [0.284, 6.49, -14.848], [-5.078, 9.172, -14.834], [-3.75, 5.163, -14.835], [-6.417, 6.498, -14.846], [-1.048, 3.825, -14.804], [-2.39, 7.818, -14.79], [0.966, 7.824, -13.98], [-5.759, 7.84, -13.941], [-7.084, 5.16, -13.938], [-4.409, 3.803, -13.935], [-1.72, 9.168, -13.891], [-1.74, 2.468, -13.898], [-4.405, 10.489, -13.874], [-0.374, 5.193, -13.855], [-3.06, 6.475, -13.85], [2.942, 8.49, -13.229], [0.282, 9.783, -13.229], [-2.404, 11.158, -13.189], [-2.407, 4.458, -13.161], [1.633, 5.861, -13.117], [-3.759, 8.445, -13.112], [-5.114, 5.835, -13.127], [-0.971, 7.261, -13.082], [0.294, 3.191, -13.088], [-4.384, 3.711, -11.742], [-7.24, 4.962, -11.673], [-5.745, 8.024, -11.509], [1.18, 7.948, -11.503], [-2.302, 8.001, -11.141], [-1.246, 3.864, -11.082], [-1.945, 10.133, -10.058], [1.926, 6.068, -9.987], [-1.933, 5.923, -9.897], [-2.035, 1.893, -9.892], [-6.096, 6.182, -9.836], [-4.009, 10.138, -8.643], [-4.014, 5.954, -8.55], [-0.03, 10.046, -8.498], [0.021, 6.026, -8.44], [-0.043, 1.985, -8.401], [-4.007, 8.06, -7.203], [-0.004, 8.045, -7.061], [-4.037, 4.006, -7.066], [-4.005, 12.014, -7.049], [-0.022, 4.02, -7.031], [-6.023, 4.002, -5.642], [2.038, 4.016, -5.694], [2.007, 8.033, -5.652], [-2.034, 4.021, -5.646], [-2.038, 8.034, -5.69], [-2.007, 10.037, -4.256], [-6.022, 6.022, -4.256], [2.007, 6.022, -4.256], [-2.007, 2.007, -4.256], [-2.007, 6.022, -4.256], [0.0, 10.037, -2.844], [-4.015, 6.022, -2.844], [-4.015, 10.037, -2.844], [0.0, 2.007, -2.844], [0.0, 6.022, -2.844], [-4.015, 4.015, -1.422], [-4.015, 8.029, -1.422], [0.0, 0.0, -1.422], [0.0, 4.015, -1.422], [0.0, 8.029, -1.422], [-6.022, 4.015, 0.0], [2.007, 4.015, 0.0], [2.007, 8.029, 0.0], [-2.007, 4.015, 0.0], [-2.007, 8.029, 0.0], [-2.007, 10.037, 1.411], [-6.022, 6.022, 1.411], [2.007, 6.022, 1.411], [-2.007, 2.007, 1.411], [-2.007, 6.022, 1.411], [0.0, 10.037, 2.822], [-4.015, 6.022, 2.822], [-4.015, 10.037, 2.822], [0.0, 2.007, 2.822], [0.0, 6.022, 2.822], [-4.015, 4.015, 4.245], [-4.015, 8.029, 4.245], [0.0, 0.0, 4.245], [0.0, 4.015, 4.245], [0.0, 8.029, 4.245], [-6.046, 4.085, 5.629], [1.996, 4.036, 5.678], [2.005, 8.015, 5.694], [-1.987, 3.967, 5.63], [-1.996, 7.976, 5.677], [-2.06, 10.083, 6.945], [-1.884, 5.908, 7.087], [-1.972, 2.008, 7.097], [-6.114, 6.059, 7.11], [1.95, 6.017, 7.144], [-3.993, 5.982, 8.322], [-0.065, 10.069, 8.326], [-4.004, 10.041, 8.446], [0.041, 5.818, 8.683], [-0.05, 2.091, 8.66], [-0.777, 8.0, 9.431], [-3.254, 7.974, 9.52], [-4.199, 4.037, 9.724], [-7.944, 3.99, 9.886], [0.16, 3.79, 10.615], [-5.993, 4.531, 11.43], [-2.758, 3.39, 11.652], [-4.403, 7.706, 11.712], [2.455, 7.414, 11.716], [-1.561, 6.115, 11.741], [-0.431, 8.874, 11.747], [-6.295, 6.753, 13.083], [-3.65, 5.47, 13.149], [-0.933, 4.129, 13.142], [-2.325, 1.43, 13.174], [-7.664, 4.132, 13.206], [-4.972, 2.848, 13.18], [0.384, 6.843, 13.209], [-2.332, 8.176, 13.255], [-4.986, 9.51, 13.255], [-0.284, 2.11, 13.877], [1.059, 4.806, 13.896], [-2.991, 10.172, 13.933], [-1.639, 6.148, 13.939], [-2.968, 3.469, 13.954], [-5.643, 4.813, 13.957], [-4.326, 7.488, 13.973], [2.386, 7.494, 13.984], [-0.301, 8.829, 13.986], [-2.298, 4.806, 14.849], [0.388, 3.456, 14.831], [-4.982, 6.145, 14.866], [-0.962, 0.805, 14.882], [-3.639, 2.138, 14.876], [-6.321, 3.473, 14.879], [-0.971, 7.484, 14.89], [1.702, 6.144, 14.897], [-3.65, 8.832, 14.91], [-1.623, 2.802, 15.549], [-0.3, 5.466, 15.556], [-2.977, 6.81, 15.568], [-4.306, 4.144, 15.572], [-6.985, 5.481, 15.565], [-5.659, 8.146, 15.575], [-1.639, 9.499, 15.575], [1.039, 8.159, 15.584], [-4.312, 10.836, 15.59], [-3.642, 2.131, 17.219], [-0.966, 0.795, 17.221], [-6.324, 3.473, 17.222], [-0.968, 7.484, 17.22], [1.708, 6.143, 17.223], [-3.647, 8.824, 17.224], [-2.304, 4.81, 17.212], [0.373, 3.469, 17.207], [-4.984, 6.146, 17.219], [1.041, 8.153, 17.9], [-4.314, 10.83, 17.902], [-1.638, 9.493, 17.899], [-0.299, 5.476, 17.892], [-5.652, 8.153, 17.897], [-2.976, 6.815, 17.895], [-1.636, 2.801, 17.891], [-6.99, 5.478, 17.894], [-4.313, 4.139, 17.898], [-2.306, 1.464, 18.9], [-7.658, 4.138, 18.901], [-4.982, 2.8, 18.902], [0.37, 6.814, 18.9], [-4.983, 9.492, 18.904], [-2.305, 8.152, 18.901], [-0.966, 4.137, 18.895], [-6.322, 6.815, 18.897], [-3.642, 5.476, 18.897], [2.38, 7.485, 19.582], [-2.975, 10.162, 19.583], [-0.298, 8.823, 19.58], [1.039, 4.808, 19.579], [-4.316, 7.482, 19.579], [-1.636, 6.144, 19.578], [-0.299, 2.129, 19.576], [-5.651, 4.809, 19.579], [-2.973, 3.469, 19.578], [-2.308, 1.464, 21.223], [-7.66, 4.138, 21.221], [-4.983, 2.799, 21.224], [0.37, 6.815, 21.22], [-4.983, 9.493, 21.222], [-2.306, 8.153, 21.222], [-0.97, 4.137, 21.217], [-6.32, 6.812, 21.22], [-3.646, 5.476, 21.219], [2.375, 7.485, 21.903], [-2.975, 10.16, 21.905], [-0.298, 8.822, 21.903], [1.04, 4.807, 21.896], [-4.314, 7.483, 21.9], [-1.638, 6.146, 21.898], [-0.299, 2.13, 21.9], [-5.651, 4.805, 21.904], [-2.979, 3.469, 21.902], [-0.969, 0.792, 22.903], [-6.322, 3.469, 22.908], [-3.645, 2.13, 22.908], [1.708, 6.146, 22.903], [-3.644, 8.821, 22.905], [-0.968, 7.485, 22.901], [0.37, 3.468, 22.896], [-4.982, 6.143, 22.902], [-2.308, 4.807, 22.896], [-4.313, 10.828, 23.582], [-1.636, 9.493, 23.588], [1.041, 8.154, 23.591], [-5.653, 8.151, 23.582], [-2.978, 6.813, 23.579], [-0.299, 5.477, 23.572], [-6.992, 5.476, 23.584], [-4.315, 4.135, 23.591], [-1.639, 2.799, 23.578]]}}], "notes_on_the_results": {"notes": ["in cell 1 the two interfaces together are rich in the semiconductor's anions, as the search could choose among a face's endings and add atoms; a real contact with fewer to draw on could have another barrier", "the search could add or remove atoms at the chemical potentials given, as if from a reservoir, and the interface energy includes what that gained; had the two crystals been their only source, with pure elements left over or the alloy's proportions shifted, the same cells would give 2.63 J/m², or less if those elements reacted in turn", "along (001) this ordered alloy is a stack of pure planes, and the search tried only three of each face's four endings, so which parent compound's layer meets the contact, and a surplus of up to a plane, may come from that limit or from only a slight preference"]}, "run_times": ["structure search with the learned potential PET-MAD, 8 runs (120 to 242 atoms): 613 to 1,624 s each on 16 vCPUs (AMD EPYC, Intel Xeon).", "r²SCAN relaxation in our DFT code (231 atoms): 287 s on 16 vCPUs (Intel Xeon).", "r²SCAN single point in our DFT code (231 atoms): 631 s on 60 vCPUs (AMD EPYC)."]}